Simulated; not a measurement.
{"formula": "Ba5Ta4O15", "space_group": "P-3m1", "property": "relaxed structure and ground state", "method": {"name": "rev-vdW-DF2", "program": "VASP 6.6.1", "in_general": "The crystal is relaxed with density functional theory in VASP, a plane-wave PAW code, using rev-vdW-DF2, a nonlocal van der Waals functional, with spin. DFT starts from a learned potential's guess (PET-MAD or PET-OMat) where that lies near the starting structure, and from the starting structure too where the guess goes far. A few collinear magnetic orders are tried wherever a moment survives, and the relaxation keeps the starting symmetry unless such an order lowers it. All this is at 0 K, for perfectly ordered crystals, without zero-point energy, spin–orbit coupling or a Hubbard U. VASP gives the energies, forces and stresses, and our own optimiser moves the atoms and the cell, with the stress corrected for the finite cutoff."}, "structure": {"cell": {"a": 5.801, "c": 11.831}, "sites": [["Ba", "1a", 0, 0, 0], ["Ba", "2d", "1/3", "2/3", 0.2122], ["Ba", "2d", "1/3", "2/3", 0.5685], ["Ta", "2c", 0, 0, 0.3146], ["Ta", "2d", "1/3", "2/3", 0.896], ["O", "3e", 0.5, 0, 0], ["O", "6i", 0.1645, 0.8355, 0.3873], ["O", "6i", 0.1682, 0.8318, 0.8086]], "relaxed_in": "rev-vdW-DF2", "starting_structure": "a measured one from the Crystallography Open Database", "before_relaxation": {"space_group": "P-3m1", "cell": {"a": 5.789, "c": 11.82}, "sites": [["Ba", "1a", 0, 0, 0], ["Ba", "2d", "1/3", "2/3", 0.2128], ["Ba", "2d", "1/3", "2/3", 0.5696], ["Ta", "2c", 0, 0, 0.3141], ["Ta", "2d", "1/3", "2/3", 0.8971], ["O", "3e", 0.5, 0, 0], ["O", "6i", 0.1641, 0.8359, 0.3841], ["O", "6i", 0.1679, 0.8321, 0.8078]]}}, "values": {"volume_Å3_per_atom": 14.37, "density_g_per_cm3": 7.95, "formation_energy_eV_per_atom": -3.234, "band_gap_eV": 3.07, "least_direct_gap_eV": 3.09, "magnetic_order": "none"}, "measured": ["Measured at 298 K: a = 5.789 Å and c = 11.820 Å (Hojamberdiev et al., Dalton Transactions, 2016; COD 7039792). The relaxed volume is 0.5% larger. In the measured cell, the relaxed fractional coordinates put every atom within 0.04 Å of its measured place."], "notes_on_the_results": {"notes": ["Relaxed Ba₅Ta₄O₁₅: space group P-3m1, 24 atoms in the primitive cell, 14.37 Å³ per atom, 7.95 g/cm³", "Neighbours: Ba1 and Ba2 have 12 O at 2.68 to 3.02 Å [BaO₁₂ cuboctahedron]. Ba3 has 12 O (3 at 2.73, 6 at 2.95 and 3 at 3.29 Å) [BaO₁₂ anticuboctahedron]. Ta1 has 6 O (3 at 1.86 and 3 at 2.23 Å) [TaO₆ octahedron, uneven bonds, angles 82 to 100°]. Ta2 has 6 O (3 at 1.96 and 3 at 2.08 Å) [TaO₆ octahedron, angles 88 to 95°]. O1 has 2 Ta at 2.08 Å (180° apart) and 4 Ba (2 at 2.90 and 2 at 3.02 Å). O2 has 1 Ta at 1.86 Å and 4 Ba (1 at 2.68, 1 at 2.73 and 2 at 2.95 Å). O3 has 2 Ta at 1.96 and 2.23 Å (171° apart) and 4 Ba (1 at 2.83, 2 at 2.91 and 1 at 3.29 Å). The shortest Ba–Ta distance is 3.56 Å and Ba–Ba 3.72 Å.", "Formation energy: −3.234 eV per atom, from bcc Ba (space group Im-3m), bcc Ta (space group Im-3m) and O₂ molecules.", "Magnetism: no moments survive from a start with parallel spins.", "Band gap (rev-vdW-DF2): 3.07 eV, indirect, from A to Γ. At their nearest, the two edges' k-points lie 0.27 Å⁻¹ apart. The least direct gap is 3.09 eV, at A."]}, "run_times": {"this_calculation": ["VASP, rev-vdW-DF2 single point, 2 runs (24 atoms): 2.2 min (36 k-points, spin-polarised, light settings) and 2.9 min (75 k-points) on 32 vCPUs (Intel Xeon).", "The learned potential PET-OMat, finite-difference Hessian to precondition DFT's relaxation (24 atoms): 11 s on 4 vCPUs (Intel Xeon).", "VASP, rev-vdW-DF2 relaxation (24 atoms, 36 k-points, 3 steps): 5.7 min on 32 vCPUs (Intel Xeon).", "VASP, rev-vdW-DF2 single point with band energies (24 atoms, 36 k-points, bands at 56 k-points): 5.7 min on 32 vCPUs (Intel Xeon).", "Together these used 8.8 vCPU-hours."]}}